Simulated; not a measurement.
{"material": "amorphous In₁₄Ga₈Te₇₃Se₅", "family": "selector and phase-change alloys", "design": {"base": "Te", "second": "Se", "second_percent": 5, "third": "In", "third_percent": 14, "fourth": "Ga", "fourth_percent": 8}, "nominal_atomic_percent": {"Ga": 8.0, "In": 14.0, "Se": 5.0, "Te": 73.0}, "method": "One cell of this glass. A learned potential (a NEP) made a melt of about 100 atoms at 1400 K. The DFT code then cooled it on r²SCAN+rVV10's own forces, from 1200 to 300 K at 14 K/ps under 0.3 GPa, at Γ, with large-core PAW datasets, a cutoff of 300 eV, a smearing of 0.15 eV, steps of 10 fs and a loose convergence of the electrons. It then relaxed the atoms and the volume at 0 K, with its usual datasets. One cell's values scatter about the glass's. The load was chosen to bring six trial glasses near their measured densities when a learned potential cooled them. So fast a quench leaves more disorder than a real glass has, and the composition may really crystallise or unmix. The DFT code calculated the cells in r²SCAN+rVV10 at Γ, without spin. A cell counts as relaxed if no force is over 0.15 eV/Å. A learned potential proposes how the ions follow a strain or a field, and directions in which it slides are pinned. That can leave one cell's modulus a fifth too high. The moduli are Voigt's averages, an upper bound. Neighbours are counted within 0.4 Å of the sum of their covalent radii but not across four-membered rings, and their means are over the atoms. The mean bond length averages each kind of bond's median. The formation energy is from the elements' crystals, in the same build and at the same cutoff but on their own k-meshes, with no correction. The electrons' responses are plain r²SCAN's. ε∞ and the Born charges are by perturbation theory, on a shifted 2×2×2 mesh. The spectrum is the DFT code's, of independent electrons on a 2×2×2 mesh, with the empty bands raised by HSE06's shift. Tauc's line is fitted where α is 100,000 to 400,000 per cm. The index is at 1550 nm, from that spectrum alone. The index leaves out the defects' absorption, below the Tauc gap or under 0.25 eV in r²SCAN. From that cut up to the foot of the range of Tauc's fit, or to 0.2 eV above the cut if that is higher, ε₂ is capped by a curve of Tauc's form, (1 − cut/E)², which is scaled to meet the spectrum there, so that ε₂ falls to zero with no step. That shape is a choice. The cut, and the share of ε₂ that the cap keeps, are the whole glass's. A nearly gapless cell's index can be a fifth from the others'. In plain r²SCAN this cell's gap is 0.77 eV at Γ, but 0.70 eV on the spectrum's mesh, so a gap at Γ overstates its band gap.", "check_against_measurements": "None of these values has been checked against measurements.", "atoms_in_the_cell": {"Ga": 8, "In": 14, "Se": 5, "Te": 73}, "density_g_per_cm3": 5.59, "youngs_modulus_gpa": null, "mean_coordination": 2.98, "mean_bond_length_angstrom": 2.8, "formation_energy_ev_per_atom": -0.149, "static_dielectric_constant": 27.243, "refractive_index": 3.856, "tauc_gap_ev": 0.86, "bulk_modulus_gpa": null, "shear_modulus_gpa": null, "electronic_dielectric_constant": 13.629, "hse06_gap_between_levels_at_gamma_ev": 1.082, "failures": [], "structure_relaxed_by_dft": {"cubic_cell_side_angstrom": 15.222, "positions_angstrom": {"Ga": [[4.988, 4.462, 3.218], [13.555, 3.805, 0.622], [7.542, 8.619, 10.128], [1.204, 2.252, 14.444], [10.744, 14.454, 13.853], [0.684, 13.969, 5.062], [6.17, 7.337, 6.371], [2.704, 11.675, 14.212]], "In": [[10.888, 10.511, 1.277], [0.739, 5.777, 13.38], [12.976, 7.541, 14.156], [11.316, 10.481, 5.498], [3.825, 9.901, 3.837], [1.443, 8.895, 12.196], [14.721, 12.568, 8.164], [2.929, 7.654, 0.783], [7.762, 1.247, 12.92], [4.302, 14.05, 6.512], [9.14, 5.371, 8.392], [14.684, 10.008, 3.978], [7.964, 3.496, 4.617], [6.103, 11.077, 1.258]], "Se": [[15.018, 1.992, 1.073], [2.291, 12.428, 6.053], [6.877, 6.714, 8.689], [5.769, 15.001, 13.766], [14.449, 7.382, 11.92]], "Te": [[10.709, 6.025, 14.963], [12.344, 10.248, 13.986], [9.066, 2.523, 8.696], [6.228, 3.431, 6.895], [0.164, 3.432, 4.83], [4.833, 9.612, 6.475], [1.153, 9.787, 15.204], [11.275, 1.736, 10.355], [7.352, 5.207, 2.505], [5.441, 1.842, 3.247], [5.22, 10.857, 13.748], [8.307, 7.58, 4.792], [2.001, 12.11, 9.343], [13.711, 14.871, 11.285], [9.095, 13.893, 1.981], [1.098, 11.699, 11.974], [5.408, 8.374, 1.934], [3.684, 1.504, 5.373], [2.916, 7.879, 9.922], [9.149, 12.511, 14.763], [7.859, 14.272, 7.422], [1.669, 0.7, 3.62], [13.329, 14.137, 13.883], [14.963, 12.565, 2.882], [8.398, 11.101, 2.903], [4.929, 15.049, 9.067], [9.689, 9.192, 13.071], [10.072, 9.395, 10.169], [11.394, 5.943, 10.109], [6.672, 3.299, 11.278], [8.907, 9.682, 6.66], [1.579, 8.234, 3.763], [10.571, 0.935, 0.671], [14.047, 5.844, 5.353], [15.036, 6.438, 7.885], [9.532, 14.799, 11.576], [12.191, 8.847, 3.322], [5.741, 12.999, 12.002], [5.923, 10.632, 9.82], [12.728, 7.959, 8.527], [1.837, 0.053, 13.084], [14.384, 15.0, 6.893], [14.807, 6.227, 0.698], [12.92, 3.829, 9.1], [6.593, 13.216, 5.165], [2.128, 0.18, 9.045], [15.102, 3.35, 12.323], [9.464, 1.185, 4.74], [4.193, 12.487, 2.766], [2.765, 3.932, 10.869], [8.605, 2.696, 15.149], [1.888, 2.928, 8.45], [3.334, 6.786, 13.256], [9.191, 8.155, 0.718], [10.03, 5.416, 5.713], [8.304, 5.134, 12.828], [11.396, 13.243, 5.175], [12.102, 13.15, 2.296], [7.046, 7.625, 12.535], [4.484, 5.299, 5.814], [13.006, 2.168, 4.113], [8.436, 11.966, 9.026], [10.732, 13.616, 8.05], [2.725, 4.925, 1.983], [11.859, 4.219, 2.561], [11.179, 2.49, 6.57], [3.56, 3.379, 14.921], [4.158, 1.761, 12.24], [12.653, 12.546, 10.132], [2.609, 13.973, 0.202], [12.488, 3.487, 13.505], [13.942, 10.224, 6.764], [2.183, 8.263, 7.294]]}}, "notes_on_the_results": {"why_null": "Values of youngs_modulus_gpa, bulk_modulus_gpa and shear_modulus_gpa that aren't known to be sound are left out."}, "run_times": ["melt and quench on a learned NEP in LAMMPS, and an anneal on PET-MAD-S 1.6, of which only 4 hot melts are used here, 6 runs (100 atoms): 804 to 1,054 s each on 4 vCPUs (AMD EPYC).", "r²SCAN+rVV10 dynamics in the DFT code, for one of a quench's four stages, 16 runs (100 atoms): 197 to 373 s each on one H100.", "r²SCAN+rVV10 relaxation, 4 runs (100 atoms): 135 to 310 s each on 8 vCPUs (AMD EPYC, Intel Xeon).", "r²SCAN optical spectrum and HSE06 levels in the DFT code, 4 runs (100 atoms): 142 to 324 s each on 16 vCPUs (AMD EPYC, Intel Xeon).", "r²SCAN+rVV10 elastic constants in the DFT code, with the ions' moves proposed by the learned potential PET-MAD-S 1.6, 4 runs (100 atoms): 247 to 407 s each on 16 vCPUs (AMD EPYC, Intel Xeon).", "r²SCAN response to a field in the DFT code, 4 runs (100 atoms): 26 to 31 s each on one H100.", "r²SCAN+rVV10 force constants in the DFT code, along moves proposed by the learned potential PET-MAD-S 1.6, 4 runs (100 atoms): 217 to 320 s each on 16 vCPUs (AMD EPYC, Intel Xeon)."]}